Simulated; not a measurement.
{"formula": "BaCuIn2Sn", "space_group": "I4mm", "property": "electron–phonon coupling and superconductivity", "method": {"name": "Harmonic phonons and their coupling to the electrons by linear response in PBEsol, with spin–orbit coupling, and then the isotropic Eliashberg equations, with an assumed μ* of 0.13, the conventional value (arXiv:cond-mat/9604124), which we take at the phonons' root mean square energy", "program": "dft", "known_error": "In our tests on 11 heavy superconductors it gave 0.4 to 3.4 times the measured transition temperatures, and typically 0.8 times."}, "notes": ["The mesh of phonons stands for a supercell 12 Å wide. The electrons' smearing of 0.4 eV, with which the phonons were calculated, can hide a weak charge-density wave. For the sums over the Fermi surface, the phonons and their coupling were interpolated onto a much denser mesh.", "A transition temperature of zero means that none was found down to 0.1 K.", "Our own script gets the gap at 0 K, which is Δ and not 2Δ, from the isotropic transition by Mitrović's fit, the coherence length from that gap, and the penetration depth from λ and the plasma energy, as means over directions for a crystal without defects.", "It's in PBEsol since we don't run r²SCAN's linear response with spin–orbit coupling."], "caution": "Some of these results are doubtful; see the notes after them.", "values": {"electron_phonon_coupling_lambda": 0.4, "lambda_by_the_element_that_moves": {"Ba": 0.09, "Cu": 0.06, "In": 0.17, "Sn": 0.09}, "three_lowest_branches_share_of_lambda_percent": 32, "most_strongly_coupled_share_of_the_zone_that_gives_half_of_lambda_percent": 38, "superconducting_temperature_K": 0.19, "superconducting_temperature_at_other_mu_star_K": {"0.10": 0.45, "0.16": 0}, "superconducting_temperature_anisotropic_K": 0.2, "superconducting_temperature_by_mcmillans_formula_K": 0.22, "superconducting_temperature_by_allen_and_dynes_formula_K": 0.23, "superconducting_gap_meV": 0.029, "london_penetration_depth_nm": 50, "coherence_length_nm": 3800, "sommerfeld_coefficient_with_phonon_enhancement_mJ_per_K2_per_mol_of_formula_units": 6.6, "states_of_both_spins_at_fermi_level_per_eV_per_atom": 0.4, "plasma_energy_eV": 4.7, "root_mean_square_fermi_speed_1e6_m_per_s": 0.73, "coupling_weighted_logarithmic_mean_phonon_energy_meV": 9.7, "coupling_weighted_root_mean_square_phonon_energy_meV": 12, "lambda_times_mean_square_phonon_energy_meV2": 56, "phonon_energy_below_which_half_of_lambda_lies_meV": 10, "highest_phonon_energy_meV": 23}, "structure": {"cell": {"a": 4.736, "c": 11.811}, "sites": [["Ba", "2a", 0, 0, 0], ["Cu", "2a", 0, 0, 0.3738], ["In", "4b", 0, 0.5, 0.2627], ["Sn", "2a", 0, 0, 0.5976]], "relaxed_in": "r²SCAN", "starting_structure": "a guess, made by putting other elements into another crystal's structure, and relaxing or resizing it with learned potentials"}, "ground_state": {"method": "r²SCAN", "program": "dft", "energy_above_hull_meV_per_atom": 9, "magnetic_order": "none"}, "notes_on_the_results": {"notes": ["The values aren't for the structure given, but for the one to which it relaxes again in PBEsol without spin–orbit coupling, where its volume is 3.6% smaller.", "The density of states is averaged over much less than 0.1 eV, and a mean over that range differs from it.", "The anisotropic transition temperature is from equations that let the gap vary over the Fermi surface, and follow the density of states away from the Fermi level. At a quarter of that temperature, the middle 90% of the states at the Fermi level have gaps of 0.026 to 0.034 meV, a spread of 24% of their mean. With a transition under 1 K, that spread is unsure, and isn't among the values.", "With an eighth of the points on the mesh for the Fermi surface, λ comes out within 1%, and the transition within 0.1 K. The full mesh's density of states is within 3% of the converged one. The phonons' own mesh wasn't refined. The phonons were calculated directly at none of the wavevectors that would double the primitive cell, so an instability there could be missed."]}, "run_times": {"this_property": ["PBEsol single point, 2 runs (5 atoms): 6 s (75 k-points) and 19 s (864 k-points) on 4 vCPUs (Intel Xeon).", "PBEsol relaxation, 2 runs (5 atoms): 22 s (288 k-points, 6 steps) and 34 s (864 k-points, 5 steps) on 4 vCPUs (Intel Xeon).", "PBEsol+SOC DFPT electron–phonon coupling with its ground state, Boltzmann resistivity and Eliashberg equations (5 atoms, 243 k-points, 9-point q-mesh, 9,000-point fine k- and q-mesh): 72 min on 60 vCPUs (AMD EPYC).", "Together these used 73 vCPU-hours."]}}